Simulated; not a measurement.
{"material": "amorphous B₃₂Ge₂₃Zr₂₃Si₂₂ oxide", "nominal_atomic_percent": {"B": 11.27, "Ge": 8.1, "O": 64.79, "Si": 7.75, "Zr": 8.1}, "how_its_cells_were_made": "The learned potential PET-MAD-S 1.6 cooled 6 melts of about 99 atoms (starting temperature 3400 to 4400 K) at 94 to 120 K/ps, with its pressure corrected to DFT's, to 45% of their starting temperature, and then to 300 K in a few ps. VASP, in r²SCAN+rVV10 without spin, then relaxed each glass's atoms and volume at 0 K. Springs kept the hot anions from pairing. So fast a quench leaves more disorder than a real glass has, and the composition may really crystallise or unmix.", "cell": "Number 4 of 6. One cell's values scatter about the glass's.", "atoms_in_the_cell": {"B": 10, "Ge": 8, "O": 63, "Si": 8, "Zr": 8}, "structure": {"method": "A learned potential's quench, last relaxed in r²SCAN+rVV10 by our DFT code.", "cubic_cell_side_angstrom": 11.007, "positions_angstrom": {"B": [[9.0, 8.15, 1.01], [4.85, 0.53, 10.4], [8.33, 1.03, 9.73], [2.38, 3.06, 10.79], [9.47, 9.97, 10.45], [5.39, 0.25, 5.45], [1.38, 10.73, 2.91], [2.04, 9.42, 7.74], [9.92, 4.01, 6.94], [10.36, 6.98, 5.42]], "Ge": [[1.68, 6.84, 6.8], [8.82, 3.43, 0.31], [9.42, 6.18, 10.12], [1.09, 2.68, 8.46], [3.4, 6.17, 9.04], [8.1, 0.01, 4.5], [5.25, 6.95, 6.74], [3.03, 4.08, 3.91]], "O": [[7.76, 3.41, 1.77], [1.8, 5.3, 3.96], [4.95, 1.15, 9.16], [9.08, 1.17, 5.3], [1.97, 3.67, 9.66], [8.99, 9.52, 4.56], [4.71, 4.39, 3.48], [2.22, 0.55, 3.65], [9.9, 5.18, 3.23], [2.41, 1.99, 7.55], [9.45, 8.44, 2.25], [3.33, 3.1, 5.29], [2.65, 7.44, 5.48], [4.04, 6.73, 2.62], [4.98, 8.34, 5.73], [6.08, 3.09, 10.46], [0.35, 1.33, 9.27], [10.43, 3.6, 0.77], [4.32, 7.39, 8.18], [3.64, 0.33, 11.0], [8.65, 9.12, 0.12], [5.02, 1.64, 2.38], [4.56, 4.98, 9.52], [1.73, 2.03, 0.4], [2.94, 9.0, 3.76], [2.2, 10.18, 8.82], [6.02, 0.29, 0.09], [10.88, 7.71, 4.36], [0.29, 10.07, 3.41], [8.85, 10.83, 9.56], [7.75, 0.43, 2.85], [6.63, 10.72, 5.35], [4.81, 5.43, 6.06], [3.64, 3.28, 0.35], [0.13, 6.33, 10.3], [7.58, 1.65, 8.78], [6.7, 6.02, 3.08], [10.07, 3.5, 5.69], [10.8, 3.75, 7.96], [2.56, 9.86, 6.49], [9.05, 7.03, 5.81], [5.41, 5.11, 1.03], [7.12, 3.61, 4.85], [0.18, 6.21, 6.19], [10.58, 2.41, 3.42], [8.49, 1.71, 10.97], [8.54, 4.64, 10.09], [9.09, 6.98, 8.6], [5.87, 3.32, 7.78], [1.69, 10.76, 1.57], [1.59, 5.15, 1.21], [5.08, 1.47, 5.96], [8.82, 6.84, 0.63], [0.71, 1.39, 5.64], [2.27, 3.03, 2.75], [4.25, 10.6, 5.06], [10.8, 9.94, 10.62], [2.3, 5.57, 7.8], [6.91, 6.75, 7.21], [2.66, 6.86, 10.44], [8.82, 4.8, 7.17], [1.36, 8.23, 7.81], [1.24, 7.64, 1.5]], "Si": [[10.41, 2.06, 4.98], [10.13, 8.98, 3.58], [8.46, 6.38, 7.22], [3.54, 9.03, 5.3], [4.91, 4.18, 10.85], [1.36, 6.49, 0.35], [6.11, 2.29, 8.96], [5.21, 5.66, 2.54]], "Zr": [[0.35, 4.05, 2.46], [2.22, 7.26, 3.21], [2.68, 1.11, 5.8], [5.44, 3.53, 5.87], [6.75, 1.43, 1.53], [8.05, 4.62, 3.45], [3.11, 1.34, 1.87], [1.4, 0.07, 10.4]]}}, "density": {"method": "The volume that VASP's r²SCAN+rVV10 gave after the learned potential's quench.", "known_error": "It was 4% from the measured density (root mean square) in 45 oxide glasses and dense films.", "g_per_cm3": 3.3}, "thermal_conductivity": {"method": "Calculated by the harmonic theory of Allen and Feldman, in r²SCAN+rVV10 without spin, by our plane-wave PAW DFT code. That relaxed the cell's atoms again at its volume, to 0.003 eV/Å, and found its force constants by perturbation theory, at 500 eV and Γ. They were interpolated to 4×4×4 wavevectors, with the long-ranged forces of the Born charges. A mode's diffusivity sums its couplings to the others by the heat flux, and we gave that sum's delta function a Gaussian's standard deviation of 1.4 meV, which is four spacings of the lower half of the modes. The modes have Bose–Einstein statistics, and the structure is frozen at every temperature. Anharmonicity, the long free paths of sound waves, any electrons' heat and a film's interfaces are left out.", "known_error": "It usually reads low, and it failed its check on films. For about 55 bulk oxide glasses at room temperature, it gave a median 0.8 of the measured value, and 0.65 to 1.1 for eight in ten. About a quarter of those were measured as diffusivities, which we multiplied by our own heat capacities. For 19 oxide and nitride films the median was 0.8 too, but that range was 0.5 to 1.6, and it predicted the changes between one laboratory's films no better than assuming none. In–Zn and In–Ga–Zn oxides read 0.45 to 0.75, and no oxide of Hf or Zr could be checked. Other temperatures are nearly unchecked, and the cold values can be much lower still, as Si₃N₄'s was at 100 K.", "at_300_k_w_per_m_k": 0.591, "along_x_y_and_z_at_300_k_w_per_m_k": [0.647, 0.528, 0.598], "by_temperature_w_per_m_k": {"100 K": 0.345, "150 K": 0.446, "200 K": 0.512, "250 K": 0.557, "300 K": 0.591, "400 K": 0.637, "500 K": 0.667, "600 K": 0.687}}, "dielectric_response": {"method": "Perturbation theory in r²SCAN+rVV10 by our DFT code, on a shifted 2×2×2 mesh, with the ions' part from the harmonic modes at Γ. One soft mode can dominate that part in a cell.", "known_error": "These weren't themselves checked against measurements. In 356 oxide cells both constants were a median 2% above those of a method in VASP, whose static constant erred by about 25% against measured oxides. That one was 1.6 to 1.8 times too high for five of nine films with much La or Zr, and only 0.4 to 0.6 of the four highest measured constants, those of Nb₂O₅, SrTa₂O₆, LaLuO₃ and a bismuth borate.", "electronic_dielectric_constant": 2.79, "static_dielectric_constant": 7.47, "mean_born_charges_e": {"B": 2.36, "Ge": 3.36, "O": -1.82, "Si": 3.46, "Zr": 4.55}}, "run_times": ["r²SCAN+rVV10 relaxation, perturbation theory with a field and Allen–Feldman sums in our DFT code (97 atoms): 462 s on 16 vCPUs (AMD EPYC)."]}